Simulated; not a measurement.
{"formula": "Nd6RuBr10", "space_group": "P-1", "property": "relaxed structure and formation energy", "method": {"name": "r²SCAN+rVV10", "program": "our DFT code", "known_error": "On compounds with a large volume per atom in our tests, it missed measured formation enthalpies by 0.06 eV per atom and volumes by 1.7% on average. Its competing phases and elements may have used any of our builds. Put on one zero, their energies agreed within 0.13 meV per atom in nine of ten, but about one magnetic run in fifty ended in another state."}, "notes": ["A learned potential took the relaxation's first steps, and DFT finished it. No distortion of lower symmetry was looked for, except any that an order of spins or orbitals brings, so the crystal may be unstable against one.", "The hull is built from a list of measured and predicted phases of these elements, in the same method. Most of those were relaxed by a learned potential and then loosely by DFT, which in a few left the potential's cell as it was.", "A label such as Nd1 counts that element's sites, in the structure's order.", "The formation energy is relative to double hcp Nd, hcp Ru and solid Br₂.", "Our list of phases has no other structure of this formula, so none was compared.", "Nd is calculated as trivalent, with its 4f electrons held in the core, so their moment and levels are left out. Its PAW file is pslibrary's, regenerated with an added f projector that was set by agreement with VASP.", "Its gap is called direct or indirect in the zone of the magnetic cell, which is twice as large as the crystal's primitive cell and folds its bands.", "r²SCAN+rVV10 can choose the wrong magnetic order, or give one to a crystal that really has none."], "caution": "Some of these results are doubtful; see the notes after them.", "structure": {"cell": {"a": 7.546, "b": 9.343, "c": 9.283, "alpha": 109.76, "beta": 97.55, "gamma": 107.25}, "sites": [["Nd", "2i", 0.0204, 0.6952, 0.901], ["Nd", "2i", 0.1231, 0.0423, 0.7507], ["Nd", "2i", 0.3856, 0.1531, 0.1961], ["Ru", "1a", 0, 0, 0], ["Br", "2i", 0.0954, 0.37, 0.8244], ["Br", "2i", 0.1814, 0.7237, 0.6297], ["Br", "2i", 0.271, 0.081, 0.4624], ["Br", "2i", 0.3798, 0.4783, 0.2834], ["Br", "2i", 0.4478, 0.8211, 0.0837]], "relaxed_in": "r²SCAN+rVV10", "before_relaxation": {"source": "a guess, made by putting other elements into another crystal's structure, and relaxing or resizing it with learned potentials", "space_group": "P-1", "cell": {"a": 7.609, "b": 9.43, "c": 9.507, "alpha": 109.19, "beta": 96.9, "gamma": 106.64}, "sites": [["Nd", "2i", 0.0225, 0.6972, 0.8991], ["Nd", "2i", 0.1305, 0.0503, 0.7592], ["Nd", "2i", 0.3632, 0.1405, 0.1888], ["Ru", "1a", 0, 0, 0], ["Br", "2i", 0.0964, 0.372, 0.8393], ["Br", "2i", 0.2056, 0.7442, 0.6515], ["Br", "2i", 0.2434, 0.0824, 0.4545], ["Br", "2i", 0.3597, 0.4603, 0.2833], ["Br", "2i", 0.4504, 0.8265, 0.0752]]}}, "values": {"formation_energy_eV_per_atom": -1.804, "energy_above_hull_meV_per_atom": 0, "band_gap_eV": 0.33, "gap_is_direct": true, "least_direct_gap_eV": 0.33, "density_g_per_cm3": 5.16, "volume_Å3_per_atom": 33.43, "magnetic_order_without_4f_moments": "antiferromagnetic", "kind_of_order_is_decided_in_this_method": true, "net_moment_without_4f_moments_μB_per_formula_unit": 0.0, "dimensions_of_bonding": 3, "is_polar": false, "nearest_neighbours_Å": {"Nd–Ru": 2.71, "Nd–Br": 2.88}, "neighbours": {"Nd1, Nd2 and Nd3": "1 Ru at 2.71 to 2.86 Å and 5 Br at 2.88 to 3.12 Å", "Ru": "6 Nd (2 at 2.71, 2 at 2.74 and 2 at 2.86 Å) [octahedron]", "Br1, Br2 and Br3": "3 Nd at 2.94 to 3.12 Å", "Br4": "2 Nd at 2.88 and 2.92 Å (83° apart)", "Br5": "4 Nd at 3.06 to 3.12 Å"}, "shortest_distances_of_other_pairs_Å": {"Nd–Nd": 3.84}, "lowest_mixture_of_other_formulas": [{"formula": "Nd2Br5", "space_group": "P2_1/m", "share_of_atoms": 0.412, "formation_energy_eV_per_atom": -2.107, "structure_is_by_analogy": true}, {"formula": "Nd3RuBr3", "space_group": "P2_1/m", "share_of_atoms": 0.412, "formation_energy_eV_per_atom": -1.416, "structure_is_by_analogy": true}, {"formula": "NdBr2", "space_group": "P6_3/mmc", "share_of_atoms": 0.176, "formation_energy_eV_per_atom": -1.977, "structure_is_by_analogy": true}], "energy_above_that_mixture_meV_per_atom": -4}, "notes_on_the_results": {"notes": ["Through its 5 Br, Nd1 shares edges with 2 Nd, and corners with 6 Nd (Nd–Br–Nd 80 to 176°). Through its 5 Br, Nd2 shares edges with 2 Nd, and corners with 7 Nd (Nd–Br–Nd 80 to 176°). Through its 5 Br, Nd3 shares edges with 3 Nd, and corners with 5 Nd (Nd–Br–Nd 81 to 172°). That count leaves out Ru.", "Holding 4f in the core leaves false steps in formation energy from one lanthanide to the next. The energy above the hull mostly cancels these steps. A frozen 4f shell overstates the lanthanides' contraction. In our r²SCAN tests against measured cells, insulators' volumes were typically 2% too large with Pr or Nd and 1 to 2% too small with Dy to Tm, against 0.5% too large with Y, La or Lu. Nd is really divalent in salts such as its diiodide, but is held trivalent here. So this crystal may really lie above a mixture that holds Nd²⁺.", "In r²SCAN+rVV10, a gap as narrow as this crystal's is often half the real one, or less."]}, "run_times": {"relaxation_and_ground_state": ["The learned potential PET-OMat, first guess at the structure, which DFT may not use (17 atoms): 7 s on 4 vCPUs (AMD EPYC).", "Our DFT code, r²SCAN+rVV10 single point, 20 runs: from 7 s (17 atoms, 36 k-points, spin-polarised, light settings) to 96 s (34 atoms, 48 k-points, spin-polarised) on 16 vCPUs, summing to 9.4 min.", "Our DFT code, r²SCAN+rVV10 relaxation, 2 runs (17 atoms, 36 k-points, spin-polarised): 20 s (4 steps) and 82 s (10 steps) on 16 vCPUs.", "Our DFT code, r²SCAN+rVV10 single point with band energies, 2 runs (34 atoms, 48 k-points, spin-polarised): 1.8 min (bands at 29 k-points) and 3.5 min (bands at 92 k-points) on 16 vCPUs (Intel Xeon).", "Together these used 4.4 vCPU-hours."]}}